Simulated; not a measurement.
{"formula": "Cs2NaYCl6", "space_group": "Fm-3m", "property": "Seebeck coefficient against doping and temperature", "of": {"carriers": "holes"}, "method": {"name": "Boltzmann equation at a constant relaxation time, on r²SCAN's bands with spin–orbit coupling and without rVV10", "program": "The DFT code and BoltzTraP2 26.3.1", "known_error": "In our only tests with gaps over 1 eV in r²SCAN, on three oxides and TiCoSb, whose gaps reach 2.2 eV, it fell short of all 14 measured coefficients, typically by a third."}, "notes": ["BoltzTraP2 interpolated the bands from 29 k-points that symmetry leaves distinct, and misses further points near the edges by about 1 meV.", "Each mass is that of one parabolic band with as many holes and the same conductivity or Seebeck coefficient.", "While one sign of carrier conducts, the coefficient depends on how the relaxation time changes with energy, and not on its length. The second set of values has scattering in proportion to the density of states, which in doped crystals missed measurements by more, nearly always falling short, and sometimes had the wrong sign.", "Doping only moves the Fermi level in the static crystal's bands, which is crude at 10²¹ per cm³. Phonon drag and polarons are left out, and whether the crystal can be so doped or so heated isn't calculated.", "The remaining notes are on the crystal's structure and ground state.", "The gap of a halide in r²SCAN+rVV10 is typically 25 to 35% too narrow, by our tests."], "caution": "Some of these results are doubtful; see the notes after them.", "values": {"net_doping_per_cm3": [1e+18, 1e+19, 1e+20, 1e+21], "seebeck_coefficient_microvolt_per_K": {"300 K": [736, 538, 341, 149], "600 K": [794, 595, 397, 198], "900 K": [830, 631, 433, 235]}, "seebeck_coefficient_with_scattering_by_density_of_states_microvolt_per_K": {"300 K": [682, 484, 293, 130], "600 K": [763, 565, 367, 171], "900 K": [798, 600, 401, 203]}, "conductivity_over_relaxation_time_1e18_per_ohm_m_s": {"300 K": [0.011, 0.11, 1.1, 11], "600 K": [0.0098, 0.098, 0.97, 9.3], "900 K": [0.0079, 0.079, 0.79, 7.5]}, "fermi_level_below_the_valence_band_top_eV": {"300 K": [-0.15, -0.09, -0.03, 0.04], "600 K": [-0.36, -0.24, -0.12, 0.01], "900 K": [-0.6, -0.42, -0.24, -0.05]}, "conductivity_mass_in_electron_masses": {"300 K": [2.5, 2.5, 2.5, 2.5], "600 K": [2.9, 2.9, 2.9, 3.0], "900 K": [3.6, 3.6, 3.6, 3.8]}, "seebeck_mass_in_electron_masses": {"300 K": [6.6, 6.6, 6.5, 6.0], "600 K": [5.1, 5.1, 5.1, 4.7], "900 K": [4.5, 4.5, 4.5, 4.3]}, "highest_power_factor_over_relaxation_time_1e10_W_per_m_K2_s": {"300 K": 25, "600 K": 36, "900 K": 41}, "doping_at_that_power_factor_per_cm3": {"300 K": 8e+20, "600 K": 1e+21, "900 K": 1e+21}, "seebeck_coefficient_at_that_power_factor_microvolt_per_K": {"300 K": 168, "600 K": 198, "900 K": 235}, "gap_of_these_bands_eV": 5.58}, "structure": {"cell": {"a": 10.64}, "sites": [["Cs", "8c", 0.25, 0.25, 0.25], ["Na", "4a", 0, 0, 0], ["Y", "4b", 0.5, 0.5, 0.5], ["Cl", "24e", 0.254, 0, 0]], "relaxed_in": "r²SCAN+rVV10", "starting_structure": "a measured one from the Crystallography Open Database"}, "ground_state": {"method": "r²SCAN+rVV10", "program": "dft", "energy_above_hull_meV_per_atom": 0, "magnetic_order": "none"}, "notes_on_the_results": {"notes": ["The bands have a gap of 5.58 eV, against a gap of 5.62 eV without spin–orbit coupling.", "Within 0.3 eV of their top, the valence bands have maxima at Γ (one valley, shared by 2 bands), at Γ (one valley, 0.06 eV lower) and at Γ (one valley, shared by 2 bands, 0.18 eV lower).", "The highest power factor is sought among the dopings of 10¹⁷ to 10²¹ per cm³ that give the coefficient the carriers' own sign, and leave the Fermi level within 0.5 eV of the gap. At 600 and 900 K it is still rising at one of those limits."]}, "run_times": {"this_property": ["r²SCAN single point, 2 runs (10 atoms): 5 s (3×3×3 k-mesh) and 6 s (5×5×5 k-mesh) on 4 vCPUs.", "r²SCAN single point with band energies, 2 runs (10 atoms, 3×3×3 k-mesh): 6 s (bands at 2 k-points) and 7 s (bands at 20 k-points) on 4 vCPUs (AMD EPYC).", "r²SCAN+SOC single point with band energies, 2 runs (10 atoms, 3×3×3 k-mesh): 6 s (bands at 10 k-points) and 18 s (bands at 39 k-points) on 16 vCPUs (Intel Xeon).", "BoltzTraP2, band interpolation and Boltzmann transport (10 atoms, 15 bands, 29 irreducible k-points): 6 s on 4 vCPUs (Intel Xeon).", "BoltzTraP2, band interpolation and search for valleys (10 atoms, 15 bands, 29 irreducible k-points): 2 s on 4 vCPUs (Intel Xeon).", "Together these used 8.5 vCPU-minutes."]}}